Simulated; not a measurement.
{"formula": "Hg3SiO2F6", "space_group": "P-3m1", "property": "effective masses", "method": {"name": "r²SCAN+rVV10 without spin–orbit coupling or phonons, as the bare bands' conductivity masses, averaged over each edge's carriers at 300 K", "program": "The DFT code and BoltzTraP2 26.3.1", "known_error": "We have no test on bands as narrow as its holes', whose masses depend strongly on the functional, and whose real carriers often hop as small polarons, while in our tests the electrons' masses of 12 semiconductors were 8% off HSE06's."}, "notes": ["A carrier's mass is the harmonic mean over directions.", "The distance to the next band is the least at one k-point, among the states within 0.1 eV of the edge.", "Spin–orbit coupling on its heavy atoms can change the masses markedly.", "The remaining notes are on the crystal's structure and ground state.", "The gap of a halide in r²SCAN+rVV10 is typically 25 to 35% too narrow, by our tests."], "values": {"electron_mass_mₑ": 0.64, "electron_masses_by_direction_mₑ": {"in the ab plane": 0.54, "along c": 1.1}, "electron_density_of_states_mass_mₑ": 0.66, "effective_density_of_conduction_states_at_300_K_per_cm3": 1.4e+19, "conduction_bottom_at": "Γ", "distance_to_the_next_conduction_band_eV": 3.71, "hole_mass_mₑ": 4.3, "hole_masses_by_direction_mₑ": {"in the ab plane": 3.1, "along c": 19}, "hole_density_of_states_mass_mₑ": 5.6, "effective_density_of_valence_states_at_300_K_per_cm3": 3.4e+20, "valence_top_at": "A", "distance_to_the_next_valence_band_eV": 0.03}, "structure": {"cell": {"a": 6.755, "c": 4.601}, "sites": [["Hg", "3e", 0.5, 0, 0], ["Si", "1b", 0, 0, 0.5], ["O", "2d", "1/3", "2/3", 0.1341], ["F", "6i", 0.1193, 0.8807, 0.7096]], "relaxed_in": "r²SCAN+rVV10", "starting_structure": "a calculated one, made by putting other elements into a structure from the Materials Project or the Crystallography Open Database and relaxing it with the learned potential PET-OMat"}, "ground_state": {"method": "r²SCAN+rVV10", "program": "dft", "energy_above_hull_meV_per_atom": 0, "magnetic_order": "none"}, "run_times": {"this_property": ["r²SCAN+rVV10 single point with band energies (12 atoms, 60 k-points, bands at 44 k-points): 14 s on 4 vCPUs (Intel Xeon).", "r²SCAN+rVV10 single point with band energies, 4 runs (12 atoms, 60 k-points): from 6 s (bands at 320 k-points) to 9 s (bands at 176 k-points) on 16 vCPUs, summing to 29 s.", "BoltzTraP2, band interpolation and Boltzmann transport (12 atoms, 4 bands, 425 irreducible k-points): 6 s on 4 vCPUs (AMD EPYC).", "Together these used 9.1 vCPU-minutes."]}}